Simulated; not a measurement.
{"molecule": "GeCl2", "what": "The cross section and rate for the ionisation of germanium dichloride by electrons, with its polarisability, in the gas", "formula": "Cl2Ge", "about": "Each species is calculated as one molecule in vacuum, in its lowest form found. Molecules are chosen to fill series, and some have never been made.", "series": ["The ions of MCl2, in the gas", "The ions of GeClX, in the gas", "The ions of GeX2, in the gas", "The ions of GeHₙCl2, in the gas", "The ions of GeH₂₋ₙClₙ, in the gas", "The ions of GeMeₙCl2, in the gas", "The ions of GeMe₂₋ₙClₙ, in the gas", "The ions of GeEtₙCl2, in the gas", "The ions of GeEt₂₋ₙClₙ, in the gas", "The ions of GeFₙCl2, in the gas", "The ions of GeF₂₋ₙClₙ, in the gas", "The ions of GeClₙ, in the gas", "The ions of GeCl2Brₙ, in the gas", "The ions of GeCl₂₋ₙBrₙ, in the gas", "The ions of GeCl2Iₙ, in the gas", "The ions of GeCl₂₋ₙIₙ, in the gas", "The ions of GeCl2(NH2)ₙ, in the gas", "The ions of GeCl₂₋ₙ(NH2)ₙ, in the gas", "The ions of GeCl2(NMe2)ₙ, in the gas", "The ions of GeCl₂₋ₙ(NMe2)ₙ, in the gas", "The ions of GeCl2(OH)ₙ, in the gas", "The ions of GeCl₂₋ₙ(OH)ₙ, in the gas", "The ions of GeCl₂₋ₙ(OMe)ₙ, in the gas", "The ions of GeCl₂₋ₙ(OEt)ₙ, in the gas"], "method": {"structure": "The lowest form found of the neutral, a singlet, from starts that the learned potential OrbMol-v2 proposed. It was relaxed in ωB97X-D3(BJ), in PySCF.", "cross_section": "The binary-encounter-Bethe (BEB) model of Kim and Rudd (Phys. Rev. A 50, 3954), a formula with no fitted constant, on the binding and kinetic energies of Hartree–Fock orbitals from PySCF 2.15.1. Those are in def2-TZVP. The level with the largest share (94%) of the orbital that ωB97X-D3(BJ)'s ion lacks is moved to ωB97M-V's vertical ionisation energy, as is any that lies above that, and the others keep Hartree–Fock's energies, which are often too deep. The rates depend strongly on those levels, so they're rougher than the peak. It's the total over all the ions that a collision gives, but leaves out excitation followed by autoionisation. Orbitals of like energies are listed together. Atoms beyond Ne have that basis uncontracted, and SBKJC core potentials, after Huo and Kim (Chem. Phys. Lett. 319, 576). Ionisation from those cores is left out.", "on_G₀W₀'s_levels": "The same sum, on ωB97X-D3(BJ)'s orbitals in that basis, with their binding energies from PySCF's G₀W₀ (density-fitted, by analytic continuation), and with no level moved. Each estimates a band of the photoelectron spectrum, without spin–orbit coupling, though beyond about 20 eV a real band often breaks up into satellites. Levels that DFT puts deeper than 40 eV only keep DFT's energies, and are marked so. A level's make-up is Löwdin's, in the free atoms' orbitals.", "dipole_and_polarisability": "ωB97M-V without its VV10 term, in PySCF, with all electrons in x2c-TZVPPall and diffuse functions. The polarisability is the electronic part alone, from the dipole in small static fields."}, "checks_against_measurements": ["On 13 measured peak cross sections of main-group molecules (etchants, CO2 and halides of Si, Ga, Ge and Sn), BEB on Hartree–Fock's levels is off by a mean of 1.54 Å² (20.6%), and it misses the limits that were set beforehand (20% in values, 50% in their differences, and 85% of those with the right sign). Its mean signed error is -9.8%, and its largest is 3.71 Å². Its differences between related molecules are 38% off, and 10 of the 11 that are clearly not zero have the right sign. On those 13, BEB on G₀W₀'s levels is off by 22.7%, and misses the limits too. On 7 more (alcohols, oxides of nitrogen and C2H2), which are too few to judge, the two are off by 12.5% and 20.6%, or 16.1% and 19.5% with a rough value for SiMe4.", "The rates, and the cross sections away from the peak, aren't checked.", "On 240 measured photoelectron bands up to 20 eV, of 50 small closed-shell molecules with no metal (matched in order), G₀W₀ is off by a mean of 0.24 eV (1.6%) and at most 1.0 eV, which passes the limit of 3% that was set beforehand. On 58 measured first bands of closed shells, many with heavy atoms, G₀W₀ is off by a mean of 0.15 eV (1.3%) and at most 0.5 eV, which passes the limit of 3% that was set beforehand. Radicals' aren't checked.", "On 16 measured polarisabilities (of hydrides, halides, three metallocenes and OsO4), ωB97M-V is off by a mean of 0.31 Å³ (3.6%), which passes the limit of 6% that was set beforehand, as do its trends. It had no case like this one, so this counts as unchecked."], "vertical_ionisation_energy_eV": {"ωB97M-V": 10.46, "PBE0-D3(BJ)": 10.35, "r²SCAN-D4": 10.3, "B2GP-PLYP-D3(BJ)": 10.43, "CCSD(T)": 10.53}, "Hartree–Fock_orbitals_[binding_eV,kinetic_eV,electrons]": [[10.6, 18.7, 2, "moved to the ionisation energy"], [12.2, 24.6, 2], [12.5, 22.9, 2], [13.3, 20.4, 2], [13.6, 19.9, 2], [14.3, 21.7, 2], [18.5, 14.7, 2], [29.2, 14.8, 2], [30.0, 13.1, 2]], "BEB_cross_section_Å²": {"12 eV": 0.244, "15 eV": 1.49, "20 eV": 3.97, "30 eV": 7.08, "50 eV": 9.32, "70 eV": 9.57, "100 eV": 9.04, "200 eV": 6.83, "500 eV": 3.85, "1000 eV": 2.29}, "its_peak": {"eV": 65, "Å²": 9.59}, "BEB_rate_coefficient_for_Maxwellian_electrons_m³_per_s": {"kT = 2 eV": {"value": 2.1e-16, "with_the_methods'_highest_and_lowest_ionisation_energies": [2e-16, 2.2e-16]}, "kT = 3 eV": {"value": 1.9e-15, "with_the_methods'_highest_and_lowest_ionisation_energies": [1.9e-15, 2e-15]}, "kT = 5 eV": {"value": 1.4e-14, "with_the_methods'_highest_and_lowest_ionisation_energies": [1.3e-14, 1.4e-14]}, "kT = 10 eV": {"value": 7.1e-14, "with_the_methods'_highest_and_lowest_ionisation_energies": [7e-14, 7.2e-14]}}, "on_G₀W₀'s_levels": {"G₀W₀_levels_[binding_eV,kinetic_eV,electrons,make-up]": [[10.5, 20.0, 2, "52% Cl 3p, 26% Ge 4s"], [11.5, 24.8, 2, "99% Cl 3p"], [11.9, 23.2, 2, "99% Cl 3p"], [12.7, 19.9, 4, "84% Cl 3p"], [13.6, 21.7, 2, "82% Cl 3p"], [17.3, 14.5, 2, "48% Ge 4s, 39% Cl 3p"], [24.6, 14.9, 2, "89% Cl 3s"], [25.5, 12.9, 2, "80% Cl 3s"]], "BEB_cross_section_Å²": {"12 eV": 0.287, "15 eV": 1.9, "20 eV": 4.62, "30 eV": 8.01, "50 eV": 10.3, "70 eV": 10.5, "100 eV": 9.87, "200 eV": 7.4, "500 eV": 4.14, "1000 eV": 2.46}, "its_peak": {"eV": 63, "Å²": 10.6}, "BEB_rate_coefficient_for_Maxwellian_electrons_m³_per_s": {"kT = 2 eV": 2.6e-16, "kT = 3 eV": 2.3e-15, "kT = 5 eV": 1.6e-14, "kT = 10 eV": 8e-14}, "agreement": "Its first level, at 10.54 eV, is 1% above ωB97M-V's vertical ionisation energy. Its peak is 10% above that on Hartree–Fock's levels, and its rate at kT = 3 eV is 20% above theirs."}, "in_ωB97M-V": {"dipole_moment_D": 2.19, "mean_polarisability_Å³": 9.0}, "atoms_in_ωB97X-D3(BJ)_Å": "Ge 0.000 0.000 0.000; Cl 1.243 0.292 -1.757; Cl 1.317 -1.285 1.154", "run_times": ["ωB97X-D3(BJ) relaxations of a neutral species, with its vibrations, and its single points in four functionals and with spin–orbit coupling, and its ions at that structure, its Hartree–Fock orbitals and its dipole in small fields, in PySCF (3 atoms): 111 s on 4 vCPUs (AMD EPYC).", "ωB97X-D3(BJ) single points of a neutral and its cation, with the neutral's Hartree–Fock orbitals and G0W0 levels, in PySCF (3 atoms): 31 s on 4 vCPUs (Intel Xeon)."]}